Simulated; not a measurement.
{"formula": "CoF3", "space_group": "P3_121", "property": "relaxed structure and formation energy", "method": {"name": "r²SCAN+U (U = 2.3 eV on Co)", "program": "dft", "known_error": "On oxides and halides with a U in our tests, it missed measured formation enthalpies by 0.03 eV per atom and volumes by 1% on average. Its competing phases and elements may have used any of our builds. Put on one zero, their energies agreed within 0.13 meV per atom in nine of ten, but about one magnetic run in fifty ended in another state."}, "notes": ["The hull is built from a list of measured and predicted phases of these elements, in the same method. Most of those were relaxed by a learned potential and then loosely by DFT, which in a few left the potential's cell as it was.", "The energies of the metals with a U, and of O₂, F₂ and Cl₂, each have a shift that is fitted to measured formation enthalpies.", "In our tests on fluorides of Cr and Co, the method favoured the metal's higher valence by about 0.2 eV per metal atom, which bears on the energy above the hull.", "A label such as F1 counts that element's sites, in the structure's order.", "The formation energy is relative to Co's fitted energy and F₂'s fitted energy.", "Its gap is called direct or indirect in the zone of the magnetic cell, which is twice as large as the crystal's primitive cell and folds its bands.", "In our tests on five chlorides and bromides, the gap in r²SCAN with a U was up to 1.5 eV too narrow. We have tested no fluoride, whose gap may be several eV too narrow.", "r²SCAN+U can choose the wrong magnetic order, or give one to a crystal that really has none.", "With a U, an order of the d orbitals can distort a crystal far more than it really does."], "caution": "Some of these results are doubtful; see the notes after them.", "structure": {"cell": {"a": 5.385, "c": 6.581}, "sites": [["Co", "3a", 0.3349, 0, "1/3"], ["F", "3b", 0.8188, 0, "5/6"], ["F", "6c", 0.1913, 0.6927, 0.5078]], "relaxed_in": "r²SCAN+U (U = 2.3 eV on Co)", "before_relaxation": {"source": "a calculated one from the Open Quantum Materials Database", "space_group": "P3", "cell": {"a": 4.712, "c": 6.496}, "sites": [["Co", "1a", 0, 0, 0], ["Co", "1b", "1/3", "2/3", 0.3215], ["Co", "1c", "2/3", "1/3", 0.6581], ["F", "3d", 0.0072, 0.3518, 0.4783], ["F", "3d", 0.0166, 0.6729, 0.1656], ["F", "3d", 0.3411, 0.0123, 0.8393]]}}, "values": {"formation_energy_eV_per_atom": -2.116, "energy_above_hull_meV_per_atom": 15, "band_gap_eV": 2.66, "gap_is_direct": false, "least_direct_gap_eV": 2.68, "density_g_per_cm3": 3.5, "volume_Å3_per_atom": 13.77, "magnetic_order": "antiferromagnetic", "kind_of_order_is_decided_in_this_method": true, "net_moment_μB_per_formula_unit": 0.0, "dimensions_of_bonding": 3, "is_polar": false, "nearest_neighbours_Å": {"Co–F": 1.84}, "neighbours": {"Co": "6 F (2 at 1.84, 2 at 1.91 and 2 at 1.97 Å) [CoF₆ octahedron]", "F1": "2 Co at 1.91 Å (176° apart)", "F2": "2 Co at 1.84 and 1.97 Å (172° apart)"}, "shortest_distances_of_other_pairs_Å": {"Co–Co": 3.8}, "lowest_mixture_of_other_formulas": [{"formula": "Co2F7", "space_group": "C2/c", "share_of_atoms": 0.75, "formation_energy_eV_per_atom": -1.88, "structure_is_from": "our own calculations"}, {"formula": "CoF2", "space_group": "P4_2/mnm", "share_of_atoms": 0.25, "formation_energy_eV_per_atom": -2.363, "structure_is_from": "the Materials Project"}], "energy_above_that_mixture_meV_per_atom": -115}, "measured": ["Measured on CoF3 (phase not stated): density 3.88 g/cm³ (hexagonal crystals).", "Measured on CoF3 (hexagonal, R-3c): density 3.88 g/cm³.", "Measured on CoF3 (R-3c): formation enthalpy -2.01 eV/atom (298 K).", "Measured on CoF3 (R-3c): formation enthalpy -790.78 kJ/mol.", "Measured on CoF3 (R-3c): formation enthalpy -790 kJ/mol (298 K).", "Measured on CoF3 (R-3c): volume 12.09 Å³/atom (diffraction)."], "notes_on_the_results": {"notes": ["A learned potential took the first steps in at least one of the crystal's relaxations, and DFT finished the one that gave this structure. No distortion of lower symmetry was looked for, except any that an order of spins or orbitals brings, so the crystal may be unstable against one.", "The crystal's relaxation began in space group P3 with 12 atoms in the primitive cell, and ended within 0.03 Å of the higher symmetry of space group P3_121.", "Through its 6 F, Co shares corners with 6 Co (Co–F–Co 172 to 176°).", "The crystal lies 15 meV per atom above another structure of this formula, in space group C2/c. That structure has a formation energy of −2.131 eV per atom and 11.9 Å³ per atom, and is listed with 8 atoms in its primitive cell. On its own mesh of k-points, that structure's gap is 2.4 eV in r²SCAN+U (a full calculation may find another magnetic order, and a gap that differs by about 1 eV).", "Occupations of the d shells' natural orbitals, out of 1 for each spin, with U = 2.3 eV on Co: Co, majority 1.00, 0.99 × 3, 0.98 and minority 1.00, 0.30, 0.18, 0.13, 0.12.", "The electrons with a U may settle in several states, and this is the lowest that a search found in this cell. The orbitals with a U have less symmetry than the starting structure, and the atoms were free to follow."]}, "run_times": {"relaxation_and_ground_state": ["The learned potential PET-OMat, first guess at the structure, which DFT may not use (12 atoms): 14 s on 4 vCPUs (AMD EPYC).", "r²SCAN+U single point, 4 runs (12 atoms, spin-polarised): from 55 s to 9.2 min (both of those: 81 k-points) on 4 vCPUs (Intel Xeon), summing to 18 min.", "r²SCAN+U search for the lowest filling of the orbitals, 7 runs (spin-polarised, light settings): from 48 s to 13 min (both of those: 12 atoms, 18 k-points) on 4 vCPUs (Intel Xeon), summing to 39 min.", "r²SCAN+U search for the lowest filling of the orbitals (24 atoms, 9 k-points, spin-polarised, light settings): 24 s on 16 vCPUs (Intel Xeon).", "r²SCAN+U single point, 29 runs: from 12 s (12 atoms, 48 k-points, light settings) to 2.6 min (12 atoms, 72 k-points, spin-polarised) on 4 vCPUs, summing to 25 min.", "r²SCAN+U single point, 20 runs (spin-polarised, light settings): from 7 s (24 atoms, 24 k-points) to 69 s (48 atoms, 16 k-points) on 16 vCPUs, summing to 7.7 min.", "r²SCAN+U relaxation, 11 runs (spin-polarised): from 8 s (12 atoms, 48 k-points, 4 steps) to 12 min (48 atoms, 25 k-points, 14 steps) on 16 vCPUs, summing to 25 min.", "r²SCAN+U relaxation (12 atoms, 48 k-points, spin-polarised, 10 steps): 3.5 min on 4 vCPUs (Intel Xeon).", "r²SCAN+U relaxation, 11 runs (spin-polarised): from 36 s (24 atoms, 32 k-points, 2 steps) to 2.7 min (24 atoms, 120 k-points, 2 steps) on 16 vCPUs (Intel Xeon), summing to 19 min.", "r²SCAN+U single point, 14 runs (spin-polarised, light settings): from 7 s (24 atoms, 16 k-points) to 1.8 min (12 atoms, 144 k-points) on 16 vCPUs (Intel Xeon), summing to 12 min.", "r²SCAN+U single point with band energies, 2 runs (24 atoms, 120 k-points, spin-polarised): 2.1 min (bands at 44 k-points) and 2.4 min (bands at 77 k-points) on 16 vCPUs (Intel Xeon).", "Together these used 24 vCPU-hours."]}}